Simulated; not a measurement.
{"formula": "TlCrGe2Cl8", "space_group": "P-3", "property": "magnetic ground state among collinear orders", "method": {"name": "r²SCAN+U+rVV10 (U = 1 eV on Cr)", "program": "dft", "known_error": "On oxides and halides with a U in our tests, it told rightly whether a magnet has a net moment or is an antiferromagnet in 158 of 184, missed measured ordered moments by 0.3 μB on average, and gave an order to 10 of 11 that really have none. Its competing phases and elements may have used any of our builds. Put on one zero, their energies agreed within 0.13 meV per atom in nine of ten, but about one magnetic run in fifty ended in another state."}, "notes": ["The moments are spins alone, and a site's is that within a sphere whose radius is about 0.4 of its atom's shortest bond.", "The values with spin–orbit coupling rest on a further run, with no atom moved and the spins started along c. All the others leave it out.", "In our tests on five chlorides and bromides, the gap in r²SCAN with a U was up to 1.5 eV too narrow."], "caution": "Some of these results are doubtful; see the notes after them.", "structure": {"cell": {"a": 6.517, "c": 8.126}, "sites": [["Tl", "1a", 0, 0, 0], ["Cr", "1b", 0, 0, 0.5], ["Ge", "2d", "1/3", "2/3", 0.3334], ["Cl", "2d", "1/3", "2/3", 0.0571], ["Cl", "6g", 0.0743, 0.3222, 0.6697]], "relaxed_in": "r²SCAN+U+rVV10 (U = 1 eV on Cr)", "starting_structure": "a calculated one from the Alexandria database"}, "values": {"magnetic_order": "ferromagnetic", "kind_of_order_is_decided_in_this_method": false, "net_moment_μB_per_formula_unit": 3.0, "magnetisation_T": 0.12, "site_moments_μB": {"Cr": 2.71}, "with_spin_orbit": {"sizes_of_spin_moments_μB": {"Cr": 2.71}, "net_spin_moment_μB_per_formula_unit": 3.0}, "without_it_on_the_same_k_points": {"sizes_of_spin_moments_μB": {"Cr": 2.71}, "net_spin_moment_μB_per_formula_unit": 3.0}, "list_of_orders": [{"order": "spins opposed in 2/3 of the Cr–Cr pairs at 6.52 Å and all at 8.13 Å", "energy_meV_per_magnetic_atom": -0.1}, {"order": "spins opposed in 2/3 of the Cr–Cr pairs at 6.52 Å and none at 8.13 Å", "energy_meV_per_magnetic_atom": -0.1}, {"order": "spins opposed in none of the Cr–Cr pairs at 6.52 Å and all at 8.13 Å", "energy_meV_per_magnetic_atom": 0.0}, {"order": "parallel spins", "energy_meV_per_magnetic_atom": 0}]}, "ground_state": {"method": "r²SCAN+U+rVV10", "program": "dft", "energy_above_hull_meV_per_atom": 40}, "notes_on_the_results": {"notes": ["By their coarse meshes of k-points, the list's energies can be several meV off.", "The lowest orders that were compared lie within 1 meV per magnetic atom of each other, so in this method the crystal would order only below about 10 K, if at all, unless other pairs of spins couple more strongly.", "The crystal's relaxation began in space group P-1 with 12 atoms in the primitive cell, and ended within 0.03 Å of the higher symmetry of space group P-3.", "The magnetic order is undecided, since the lowest states are too close to rank with confidence. One of them has opposed spins and no net moment, and the values are for another.", "No state is clearly lower than this one, of those found from five collinear starts. The list's distances and energies, per Cr, are from rougher runs with fewer k-points, on the structure relaxed from parallel spins. With the two compared states relaxed and with the full k-points, the best other state lies 0.1 meV per Cr lower. That is so slight that parallel spins are shown by convention. The gap depends on the order: in r²SCAN+U+rVV10 and on the same k-points, another state, with opposed spins and no net moment, has a gap that is 0.14 eV wider. The list leaves out the state without moments, which lies at +3116."]}}